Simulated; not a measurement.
{"property": "adsorption energy", "adsorbate": "HF", "adsorbate_name": "hydrogen fluoride", "adsorbate_formula": "HF", "surface": "bare Mo(110)", "series": ["Adsorption of the hydrides of C, N, O and F on bare Mo(110), changing the element", "Adsorption of the hydrogen halides on bare Mo(110), changing the halogen", "Adsorption of fluorinating gases on bare Mo(110), changing the gas", "Adsorption of HF on the close-packed faces of bare metals, changing the metal", "Adsorption of HF on the metals, nitrides and oxides that meet in selective deposition, changing the surface"], "definition": "The energy of the slab with one adsorbate, less those of the relaxed clean slab and the free adsorbate, so that a negative one means binding. It has no zero-point, thermal or spin–orbit term.", "method": "Plane-wave PAW DFT, with a dipole correction and Gaussian smearing of 0.2 eV, extrapolated to none. r²SCAN+rVV10 relaxed the slabs at a cutoff of 570 eV with a Γ-centred 3×3 mesh. rev-vdW-DF2, vdW-DF2 and RPBE each relaxed the lowest structure and its references again, with no search of its own (so a looser form may be lower in it) and with the slab scaled to its own lattice, at 510 eV (570 for vdW-DF2). The free adsorbate is in a box, at Γ with 0.01 eV of smearing. The DFT code's cutoffs are the middle of a smooth edge, and its single points have its search for lower electronic states. The slab's runs have no spin.", "slab": "The slab was cut from the bulk crystal, with 4 atomic layers. The lowest 2 are held at the bulk's places. Its cell has 64 Mo, and one adsorbate on one side, which is 0.89 per nm².", "search": "The learned potential PET-MAD with D3 and another learned potential proposed poses from 208 starts and 36 further moves. DFT took a few steps in 10 trials, and went on to relax 5. The search was for the whole molecule, and didn't look for its reactions, whose products may lie much lower. Starts were put in contact, so a barrier may lie between the gas and a structure here.", "known_errors": "Against 16 measured energies of NH₃ and small organic molecules on Cu, Ag, Au and Pt, r²SCAN+rVV10 failed our check. It missed them by 0.22 eV on average (31% of their mean), always binding too strongly, and changes between like cases by 0.22 eV (42%). The other methods' errors in the energies were 11% in rev-vdW-DF2, 34% in vdW-DF2 and 55% in RPBE (4 cases). None of those adsorbates had F. Against the RPA on its own structures, on Cu, Ru, Mo and TiN, r²SCAN+rVV10 bound molecules more strongly by 0.42 eV on average (44%, in 38 cases), and atoms and radicals by 0.45 eV (12%, in 17). rev-vdW-DF2 did so by 21% and 13%. In 70 random cases, two searches that were at least as thorough as this one differed by over 0.05 eV in five (by up to 1.2 eV, or about 50%), and in a sixth only one of them found a minimum with the molecule whole. So a lower structure is missed in a few per cent or more. In 25 cases, 1.3 to 2 times the area moved the energy by 0.02 eV on average (1%), and 0.19 at most. On ten metallic faces two more held layers moved CO's and O's energies by 0.06 eV on average (2%), and by 0.13 at most.", "adsorption_energy_eV": {"r²SCAN+rVV10": -0.41, "rev-vdW-DF2": -0.32, "vdW-DF2": -0.23, "RPBE": -0.11}, "agreement": "The 4 functionals agree on the sign. They span 0.30 eV, or 73% of r²SCAN+rVV10's value.", "lower_product_from_another_start": {"about": "So in r²SCAN+rVV10 the whole adsorbate is at best metastable. The barrier to this wasn't calculated and may be high, and other products may lie lower.", "binding": "It is split into F (bonded to the surface's Mo) and H (bonded to the surface's Mo). Within the adsorbate 1 F–H bond opened.", "energy_from_the_same_zero_eV": {"r²SCAN+rVV10": -2.27, "rev-vdW-DF2": -1.98, "vdW-DF2": -1.96, "RPBE": -1.53}}, "in_r²SCAN+rVV10": {"geometry": {"about": "A bond here is a distance within 0.4 Å of the sum of two covalent radii, or 0.3 Å with H.", "binding": "Its F is bonded to 1 Mo of the surface.", "bonds_to_the_surface": {"adsorbate F to surface Mo": {"ang": [2.4], "bond_index_ICOBI": [0.14]}}, "height_of_its_lowest_F_over_the_outermost_Mo_ang": 2.44, "its_most_changed_bonds_free_and_adsorbed_ang": {"F–H": [[0.921, 0.959]]}, "largest_move_in_the_slab_but_for_H_ang": {"Mo": 0.06}, "shortest_distance_to_its_periodic_images_ang": 10.38}, "parts_of_the_energy_eV": {"straining_the_slab": 0.03, "straining_the_adsorbate": 0.04, "joining_the_two_in_those_shapes": -0.48}, "rVV10's_term_within_the_whole_eV": -0.1, "bader_charges_e": {"net_on_the_adsorbate's_atoms": -0.11, "at_its_closest_bonds_before_and_after": {"adsorbate F": [-0.72, -0.77], "surface Mo": [-0.07, 0.1]}}, "dipole_of_the_free_adsorbate_debye": 1.79, "work_function_clean_and_covered_eV": [4.74, 4.72], "d_band_centre_of_the_clean_site_from_the_fermi_level_eV": {"Mo": -0.22}, "vibrations": {"about": "Harmonic and unscaled. The slab is fixed but for atoms bonded to the adsorbate (unless 6.5 or more times as heavy as their partner), so some modes are partly the slab's. The zero-point change is with all of it fixed. The adsorbed list has only modes with over 12% of their kinetic energy on the adsorbate. Modes against the surface are rough, and those under 100 cm⁻¹ aren't listed.", "free_per_cm": [4092], "adsorbed_per_cm": [3277, 526, 190, 181, 140], "change_of_zero_point_energy_on_adsorption_eV": 0.01}, "other_relaxed_structures": [{"binding": "Its F is bonded to 1 Mo of the surface.", "closest_bonds": ["adsorbate F to surface Mo, 2.43 Å"], "energy_from_the_same_zero_eV": -0.37}], "structure": {"about": "In Å, from the slab's nearest atom, with z along the outward normal.", "cell_ang": [[10.891, 0.0, 0.0], [-3.63, 10.268, 0.0], [0.0, 0.0, 24.0]], "adsorbate": ["F 0.17 0.25 2.38", "H 0.71 1.00 2.13"], "nearest_atoms_of_the_slab": ["Mo 0.00 0.00 0.00", "Mo 1.83 2.59 -0.06", "Mo 2.74 0.02 -0.07", "Mo -0.90 2.59 -0.07", "Mo -2.73 0.00 -0.07", "Mo 0.91 -2.57 -0.07", "Mo -1.82 -2.57 -0.06", "Mo 0.91 1.29 -2.19", "Mo 4.54 2.57 -0.05", "Mo 0.91 5.14 -0.05"]}}, "as_the_other_functionals_relaxed_it": {"rev-vdW-DF2": {"lattice_longer_by_percent": 0.1, "bond_from_its_F_to_Mo_ang": 2.45}, "vdW-DF2": {"lattice_longer_by_percent": 2.7, "binding": "Its F is near enough to the surface's Mo for a long or partial bond.", "distance_from_its_F_to_Mo_ang": 2.63}, "RPBE": {"lattice_longer_by_percent": 1.0, "binding": "No atom of it is within bonding distance of the surface, and it has no ordinary hydrogen bond.", "distance_from_its_H_to_Mo_ang": 2.97}}, "orbital_levels_from_the_vacuum_eV": {"about": "An empty level within 1.2 eV of the vacuum is left out.", "r²SCAN+rVV10": {"free_adsorbate": {"highest_filled": -10.07}}}, "runs_below": "They are those on the slab with its adsorbate, and any that ran out of memory. The references' had like inputs, and are left out with their warnings. The first steps were stopped after six on purpose, which the DFT code can call a failure.", "run_times": ["relaxations with a learned potential, and not DFT, 2 runs (66 atoms): 1 to 15 s each on one shared H100.", "anneals by molecular dynamics, and relaxations with a learned potential, and not DFT (66 atoms): 23 s on one shared H100.", "search for poses with the learned potential PET-MAD-S 1.6.0 and D3 (66 atoms): 385 s on 16 vCPUs (AMD EPYC).", "r²SCAN+rVV10 first steps from several poses in the DFT code, 3 runs (66 atoms): 509 to 878 s each on 8 vCPUs (AMD EPYC).", "r²SCAN+rVV10 relaxation, 4 runs (66 atoms): 177 to 397 s each on 8 vCPUs (AMD EPYC).", "r²SCAN+rVV10 forces at displaced structures, for vibrations, in the DFT code (66 atoms): 1,385 s on 8 vCPUs (AMD EPYC).", "r²SCAN+rVV10 single point, 3 runs (66 atoms): 203 to 392 s each on 8 vCPUs (AMD EPYC).", "rev-vdW-DF2 relaxation, 2 runs (66 atoms): 113 to 222 s each on 8 vCPUs (AMD EPYC).", "rev-vdW-DF2 single point, 2 runs (66 atoms): 61 to 69 s each on 8 vCPUs (AMD EPYC).", "vdW-DF2 relaxation, 2 runs (66 atoms): 194 to 291 s each on 8 vCPUs (AMD EPYC).", "vdW-DF2 single point, 2 runs (66 atoms): 80 to 88 s each on 8 vCPUs (AMD EPYC).", "RPBE relaxation, 2 runs (66 atoms): 133 to 388 s each on 8 vCPUs (AMD EPYC).", "RPBE single point, 2 runs (66 atoms): 59 s each on 8 vCPUs (AMD EPYC)."]}